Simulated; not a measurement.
{"formula": "La6GeAs3Cl2", "space_group": "C2/m", "property": "relaxed structure and formation energy", "method": {"name": "r²SCAN+rVV10", "program": "dft"}, "notes": ["A learned potential took the relaxation's first steps, and DFT finished it. No distortion of lower symmetry was looked for, except any that an order of spins or orbitals brings, so the crystal may be unstable against one.", "The hull is built from a list of measured and predicted phases of these elements, in the same method. Most of those were relaxed by a learned potential and then loosely by DFT, which in a few left the potential's cell as it was.", "The states at the Fermi level are averaged over about 0.1 eV.", "A label such as La1 counts that element's sites, in the structure's order.", "Our list of phases has no other structure of this formula, so none was compared."], "values": {"formation_energy_eV_per_atom": -1.839, "energy_above_hull_meV_per_atom": 0, "cohesive_energy_eV_per_atom": 5.28, "band_gap_eV": 0.0, "states_at_fermi_level_per_eV_per_atom": 0.43, "unenhanced_sommerfeld_coefficient_mJ_per_K2_per_mol_of_atoms": 1.01, "density_g_per_cm3": 5.84, "volume_Å3_per_atom": 28.48, "magnetic_order": "none", "dimensions_of_bonding": 3, "is_polar": false, "nearest_neighbours_Å": {"La–As": 2.99, "La–Ge": 3.03, "La–Cl": 3.12}, "neighbours": {"La1": "3 As (2 at 3.01 and 1 at 3.07 Å), 1 Ge at 3.03 Å and 2 Cl at 3.12 Å", "La2": "3 As (2 at 2.99 and 1 at 3.05 Å), 1 Ge at 3.04 Å and 2 Cl at 3.12 Å", "Ge": "6 La (2 at 3.03 and 4 at 3.04 Å) [octahedron]", "As1": "6 La (4 at 2.99 and 2 at 3.07 Å)", "As2": "6 La (2 at 2.99, 2 at 3.01 and 2 at 3.05 Å)", "Cl": "6 La at 3.12 Å"}, "lowest_mixture_of_other_formulas": [{"formula": "La6As5Cl", "space_group": "C2/m", "share_of_atoms": 0.5, "formation_energy_eV_per_atom": -1.929, "structure_is_from": "Alexandria"}, {"formula": "La6Ge2AsCl3", "space_group": "C2/m", "share_of_atoms": 0.5, "formation_energy_eV_per_atom": -1.732, "structure_is_from": "Alexandria"}], "energy_above_that_mixture_meV_per_atom": -8}, "structure": {"cell": {"a": 7.489, "b": 12.953, "c": 7.473, "beta": 109.44}, "sites": [["La", "4i", 0.2379, 0, 0.7411], ["La", "8j", 0.2487, 0.1622, 0.2595], ["Ge", "2a", 0, 0, 0], ["As", "2d", 0, 0.5, 0.5], ["As", "4h", 0, 0.1686, 0.5], ["Cl", "4g", 0, 0.3336, 0]], "relaxed_in": "r²SCAN+rVV10", "before_relaxation": {"source": "a calculated one from the Alexandria database", "space_group": "C2/m", "cell": {"a": 7.522, "b": 13.013, "c": 7.517, "beta": 109.42}, "sites": [["La", "4i", 0.2371, 0, 0.7398], ["La", "8j", 0.2489, 0.162, 0.2606], ["Ge", "2a", 0, 0, 0], ["As", "2d", 0, 0.5, 0.5], ["As", "4h", 0, 0.1688, 0.5], ["Cl", "4g", 0, 0.3338, 0]]}}, "notes_on_the_results": {"notes": ["Through its 3 As and 2 Cl, each La shares edges with 8 La, and corners with 9 La (La–As/Cl–La 89 to 180°). That count leaves out Ge.", "The formation energy is relative to double hcp La, diamond Ge, grey As and Cl₂ molecules.", "No lower state came from starting with parallel spins."], "on_the_method": {"known_error": "On compounds with a large volume per atom in our tests, it missed measured formation enthalpies by 0.06 eV per atom and volumes by 1.7% on average. Its competing phases and elements may have used any of our builds. Put on one zero, their energies agreed within 0.13 meV per atom in nine of ten, but about one magnetic run in fifty ended in another state."}}, "run_times": {"relaxation_and_ground_state": ["The learned potential PET-MAD, first guess at the structure, which DFT may not use (12 atoms): 19 s on 4 vCPUs (AMD EPYC).", "r²SCAN+rVV10 single point (12 atoms, 3×3×3 k-mesh, spin-polarised): 42 s on 4 vCPUs (Intel Xeon).", "r²SCAN+rVV10 single point, 4 runs (12 atoms): from 8 s (96 k-points, light settings) to 34 s (96 k-points, spin-polarised, light settings) on 16 vCPUs (Intel Xeon), summing to 93 s.", "r²SCAN+rVV10 relaxation (12 atoms, 5×5×5 k-mesh, 5 steps): 33 s on 16 vCPUs (Intel Xeon).", "r²SCAN+rVV10 single point with band energies (12 atoms, 135 k-points, bands at 211 k-points): 46 s on 16 vCPUs (Intel Xeon).", "Together these used 50 vCPU-minutes."]}}